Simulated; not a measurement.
{"formula": "LaSc2Co9", "space_group": "R-3m", "property": "band gap", "method": {"name": "HSE06, without phonons or spin–orbit coupling", "program": "dft", "known_error": "In our tests HSE06 closed several narrow gaps, of up to 0.3 eV, and an optical one of 0.75 eV. A zero can also be false where the real crystal has a lower symmetry."}, "notes": ["The remaining notes are on the crystal's structure and ground state.", "r²SCAN puts the magnetic metals Cr, Fe and Co too low in energy beside many of their compounds, so one that has been made can seem unstable, most of all where that element is among its competing phases.", "r²SCAN can give a metal moments that are too large, or that the real one lacks, and can choose the wrong order."], "values": {"band_gap_eV": 0.0}, "structure": {"cell": {"a": 4.988, "c": 23.505}, "sites": [["La", "3a", 0, 0, 0], ["Sc", "6c", 0, 0, 0.1439], ["Co", "3b", 0, 0, 0.5], ["Co", "6c", 0, 0, 0.3294], ["Co", "18h", 0.1663, 0.8337, 0.2478]], "relaxed_in": "r²SCAN", "starting_structure": "a calculated one from the Alexandria database"}, "ground_state": {"method": "r²SCAN", "program": "dft", "energy_above_hull_meV_per_atom": 40, "band_gap_eV": 0.0, "magnetic_order": "ferromagnetic"}, "notes_on_the_results": {"notes": ["Neither spin has a gap at the Fermi level in HSE06."]}, "run_times": {"this_property": ["HSE06 single point with band energies (12 atoms, 108 k-points, bands at 11 k-points, spin-polarised): 1.9 min on 16 vCPUs (AMD EPYC).", "HSE06 single point (12 atoms, 108 k-points, spin-polarised): 66 s on 16 vCPUs (AMD EPYC).", "Together these used 48 vCPU-minutes."]}}